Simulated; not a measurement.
{"formula": "Cr2NiRh2", "space_group": "C2/m", "property": "magnetic ground state among collinear orders", "method": {"name": "r²SCAN", "program": "dft", "known_error": "On metals of V to Ni other than oxides and halides in our tests, it told rightly whether a magnet has a net moment or is an antiferromagnet in 82 of 96, made strong magnets' net moments 14% too large on average, and gave moments to 13 of 22 that have no magnetic order. Its competing phases and elements may have used any of our builds. Put on one zero, their energies agreed within 0.13 meV per atom in nine of ten, but about one magnetic run in fifty ended in another state."}, "notes": ["The moments are spins alone, and a site's is that within a sphere whose radius is about 0.4 of its atom's shortest bond.", "r²SCAN puts the magnetic metals Cr, Fe and Co too low in energy beside many of their compounds, so one that has been made can seem unstable, most of all where that element is among its competing phases.", "Plain r²SCAN's moments in the antiferromagnetic metals that we tested were about right where the measured ones are large, but 1 to 2 μB too high where those are about 2 μB or less. Plain r²SCAN also gives moments, small or large, to many metals that have no magnetic order.", "r²SCAN's large moments on Cr made several metals' volumes over 5% too large in our tests."], "caution": "Some of these results are doubtful; see the notes after them.", "values": {"magnetic_order": "antiferromagnetic", "kind_of_order_is_decided_in_this_method": true, "net_moment_μB_per_formula_unit": 0.0, "site_moments_μB": {"Cr": [2.67, -2.67], "Rh": [0.03, -0.03]}, "list_of_orders": [{"order": "the ground state's order (spins opposed in all of the Cr–Cr pairs at 2.66 Å, all at 2.73 Å and all at 3.58 Å)", "energy_meV_per_magnetic_atom": -201}, {"order": "spins opposed in none of the Cr–Cr pairs at 2.66 Å, half at 2.73 Å and all at 3.58 Å", "energy_meV_per_magnetic_atom": -183}, {"order": "spins opposed in none of the Cr–Cr pairs at 2.66 Å, all at 2.73 Å and none at 3.58 Å", "energy_meV_per_magnetic_atom": -171}, {"order": "spins opposed in all of the Cr–Cr pairs at 2.66 Å, none at 2.73 Å and none at 3.58 Å", "energy_meV_per_magnetic_atom": -168}, {"order": "parallel spins on Cr with Ni opposed", "energy_meV_per_magnetic_atom": 0}]}, "structure": {"cell": {"a": 8.262, "b": 3.73, "c": 5.873, "beta": 134.45}, "sites": [["Cr", "4i", 0.2059, 0, 0.612], ["Ni", "2a", 0, 0, 0], ["Rh", "4i", 0.4061, 0, 0.2003]], "relaxed_in": "r²SCAN", "starting_structure": "a calculated one from the Alexandria database"}, "ground_state": {"method": "r²SCAN", "program": "dft", "energy_above_hull_meV_per_atom": 87}, "notes_on_the_results": {"notes": ["By their coarse meshes of k-points, the list's energies can be several meV off.", "Spins are opposed in all of the Cr–Cr pairs at 2.66 Å and in all at 3.66 Å. The spins form alternating (110) layers, 1.3 to 1.9 Å apart.", "This is the lowest state found from 14 collinear starts. The list's distances and energies, per Cr, are from rougher runs with fewer k-points, on the structure relaxed from parallel spins. With the two compared states relaxed and with the full k-points, this state lies 221 meV per Cr below the state whose large Cr spins are parallel. The list leaves out further states, from −147 up."]}}